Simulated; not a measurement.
{"formula": "CaPdSeO6", "space_group": "P312", "property": "second-order optical susceptibility", "method": {"name": "r²SCAN perturbation theory to third order, for the electrons at low frequency with the ions held", "program": "The DFT code, with our own scripts for the figures over directions", "known_error": "In our tests on 17 crystals with gaps over 1.5 eV in r²SCAN, a main entry was typically 15% from the one measured with infrared light and at worst 3 times it, in NaNO₂, and small entries were far rougher."}, "notes": ["The response has local fields but no excitons, and keeps r²SCAN's own gap, which is about 2.2 eV on its k-mesh, though a mesh can miss the band edges.", "d is half of χ⁽²⁾, in Voigt's notation with x along a and z along c. Symmetry, and Kleinman's at low frequency, gives the entries that aren't listed, and all change sign in the inverted crystal.", "A powder's d is Kurtz and Perry's root mean square over orientations, which ignores phase matching. The largest d is a size, without its sign.", "A direction in square brackets is a lattice vector's.", "The remaining notes are on the crystal's structure and ground state.", "In our tests on compounds of Rh, Ir, Pd, Pt or Au with oxygen or a halogen, the gap in r²SCAN was typically 30 to 50% narrower than HSE06's, which may itself be too wide."], "structure": {"cell": {"a": 4.998, "c": 5.026}, "sites": [["Ca", "1a", 0, 0, 0], ["Pd", "1d", "1/3", "2/3", 0.5], ["Se", "1f", "2/3", "1/3", 0.5], ["O", "6l", 0.3812, 0.0272, 0.7058]], "relaxed_in": "r²SCAN", "starting_structure": "a calculated one from the Alexandria database"}, "values": {"powder_d_pm_per_V": 12.7, "largest_d_with_pump_and_harmonic_polarised_alike_pm_per_V": 18.4, "light_polarised_for_that_d": "along [1 −1 0]", "d_pm_per_V": {"d22": 18.4}, "refractive_indices_for_light_polarised": {"across c": 2.399, "along c": 1.815}, "miller_ratio_pm_per_V": 0.209}, "ground_state": {"method": "r²SCAN", "program": "dft", "energy_above_hull_meV_per_atom": 60, "magnetic_order": "none"}, "notes_on_the_results": {"notes": ["Miller's ratio is the powder's d over the cube of the mean linear susceptibility. The run bounds its own numerical error at 0.01 pm/V in an entry of d."]}, "run_times": {"this_property": ["r²SCAN DFPT Raman tensors and χ⁽²⁾ with their ground state (9 atoms, 5×5×5 k-mesh, further k-points of its own for the field's response): 33 s on 16 vCPUs (AMD EPYC)."]}}